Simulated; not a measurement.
{"formula": "AgAuTa2S4", "space_group": "P-3m1", "property": "relaxed structure and formation energy", "method": {"name": "r²SCAN", "program": "dft", "known_error": "On compounds other than oxides and halides in our tests, it missed measured formation enthalpies by 0.06 eV per atom and volumes by 1.6% on average. Its competing phases and elements may have used any of our builds. Put on one zero, their energies agreed within 0.13 meV per atom in nine of ten, but about one magnetic run in fifty ended in another state."}, "notes": ["A learned potential took the relaxation's first steps, and DFT finished it. No distortion of lower symmetry was looked for, except any that an order of spins or orbitals brings, so the crystal may be unstable against one.", "The values with spin–orbit coupling rest on a further run, with no atom moved. All the others leave it out.", "The hull is built from a list of measured and predicted phases of these elements, in the same method. Most of those were relaxed by a learned potential and then loosely by DFT, which in a few left the potential's cell as it was.", "In our tests the cohesive energies of 22 transition metals missed by 0.4 eV per atom on average, and a compound carries its elements' errors in proportion.", "The states at the Fermi level are averaged over about 0.1 eV.", "A label such as S1 counts that element's sites, in the structure's order.", "The formation energy is relative to fcc Ag, fcc Au, bcc Ta and orthorhombic S₈.", "Our list of phases has no other structure of this formula, so none was compared.", "r²SCAN puts Cu's and Ag's filled d levels too high, so such a compound's gap is typically 0.6 to 1.1 eV too narrow, and can close."], "values": {"formation_energy_eV_per_atom": -0.899, "energy_above_hull_meV_per_atom": 27, "cohesive_energy_eV_per_atom": 5.15, "band_gap_eV": 0.0, "states_at_fermi_level_per_eV_per_atom": 0.12, "unenhanced_sommerfeld_coefficient_mJ_per_K2_per_mol_of_atoms": 0.27, "density_g_per_cm3": 8.81, "volume_Å3_per_atom": 18.73, "magnetic_order": "none", "formation_energy_with_spin_orbit_eV_per_atom": -0.889, "band_gap_with_spin_orbit_eV": 0.0, "states_at_fermi_level_with_spin_orbit_per_eV_per_atom": 0.13, "dimensions_of_bonding": 3, "is_polar": false, "nearest_neighbours_Å": {"Au–S": 2.33, "Ag–S": 2.4, "Ta–S": 2.46}, "neighbours": {"Ag": "2 S at 2.40 Å (180° apart)", "Au": "2 S at 2.33 Å (180° apart)", "Ta": "6 S (3 at 2.46 and 3 at 2.47 Å) and 6 Ta at 3.33 Å [TaS₆ trigonal prism]", "S1": "1 Ag at 2.40 Å and 3 Ta at 2.47 Å", "S2": "1 Au at 2.33 Å and 3 Ta at 2.46 Å"}, "shortest_distances_of_other_pairs_Å": {"Ag–Ag": 3.33, "Au–Au": 3.33}, "lowest_mixture_of_other_formulas": [{"formula": "AgTa4S8", "space_group": "P6_3/mmc", "share_of_atoms": 0.812, "formation_energy_eV_per_atom": -1.124, "structure_is_by_analogy": true}, {"formula": "Ag2Au3", "space_group": "P4/m", "share_of_atoms": 0.104, "formation_energy_eV_per_atom": -0.071, "structure_is_from": "OQMD"}, {"formula": "AgAu3", "space_group": "Pm-3m", "share_of_atoms": 0.083, "formation_energy_eV_per_atom": -0.06, "structure_is_from": "the Materials Project"}], "energy_above_that_mixture_meV_per_atom": 27}, "structure": {"cell": {"a": 3.327, "c": 15.639}, "sites": [["Ag", "1a", 0, 0, 0], ["Au", "1b", 0, 0, 0.5], ["Ta", "2d", "1/3", "2/3", 0.2526], ["S", "2c", 0, 0, 0.1537], ["S", "2c", 0, 0, 0.3511]], "relaxed_in": "r²SCAN", "before_relaxation": {"source": "a calculated one from the Open Quantum Materials Database", "space_group": "P-3m1", "cell": {"a": 3.33, "c": 15.797}, "sites": [["Ag", "1a", 0, 0, 0], ["Au", "1b", 0, 0, 0.5], ["Ta", "2d", "1/3", "2/3", 0.2522], ["S", "2c", 0, 0, 0.1537], ["S", "2c", 0, 0, 0.3505]]}}, "notes_on_the_results": {"notes": ["Through its 6 S, Ta shares edges with 6 Ta. That count leaves out Ag and Au.", "No lower state came from starting with parallel spins.", "It has no gap, as the valence and conduction bands overlap, by at least 0.24 eV.", "With spin–orbit coupling it has no gap, as the valence and conduction bands overlap by at least 0.40 eV. Without it there is none, as they overlap by at least 0.24 eV. The two overlaps come from different k-points, so a change in them needn't all be the coupling's."]}, "run_times": {"relaxation_and_ground_state": ["The learned potential PET-MAD, first guess at the structure, which DFT may not use (8 atoms): 9 s on 4 vCPUs (AMD EPYC).", "r²SCAN single point, 5 runs (8 atoms): from 8 s (324 k-points, light settings) to 18 s (900 k-points) on 4 vCPUs (AMD EPYC), summing to 61 s.", "r²SCAN relaxation (8 atoms, 162 k-points, 5 steps): 12 s on 4 vCPUs (AMD EPYC).", "r²SCAN relaxation (8 atoms, 288 k-points, 4 steps): 7 s on 16 vCPUs (AMD EPYC).", "r²SCAN single point with band energies, 2 runs (8 atoms, 288 k-points): 9 s (bands at 182 k-points) and 12 s (bands at 657 k-points) on 16 vCPUs (AMD EPYC).", "r²SCAN single point with band energies, 2 runs (8 atoms, 288 k-points): 10 s (bands at 21 k-points) and 11 s (bands at 37 k-points) on 4 vCPUs (AMD EPYC).", "r²SCAN single point with density of states (8 atoms, 162 k-points, 1,296-point k-mesh for the density of states): 13 s on 4 vCPUs (AMD EPYC).", "r²SCAN+SOC single point with density of states (8 atoms, 162 k-points, 1,296-point k-mesh for the density of states): 14 s on 16 vCPUs (AMD EPYC).", "r²SCAN+SOC single point with band energies (8 atoms, 162 k-points, bands at 11 k-points): 8 s on 16 vCPUs (AMD EPYC).", "Together these used 21 vCPU-minutes."]}}